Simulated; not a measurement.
{"property": "how strain changes a point defect's energies", "host": "bcc W", "formula": "W", "defect": "Ti on a site of W", "symbol": "Ti_W", "method": "Plane-wave PAW DFT, in a supercell of 128 sites with 6×6×6 k-points, Methfessel–Paxton smearing of 0.2 eV and the defect's own symmetry, at 0 K and without vibrations, dispersion or spin–orbit coupling. It started on that site and was rattled and relaxed, and no other site was searched. PBEsol relaxed the atoms to 0.005 eV/Å without strain, and to 0.01 at each strain of the series. r²SCAN and RPBE each moved the atoms again, without strain. Each method has its own lattice and elastic constants, and its cutoff's middle is 390 eV in PBEsol, 450 eV in r²SCAN and 390 eV in RPBE. Each relaxed cell was searched for lower electronic states of that symmetry. A strained one starts from the unstrained structure and magnetic order, so another form may come lower under strain. Dipoles come from the stress less the perfect supercell's, averaged over the defect's own symmetry.", "known_error": "On about 4×4×4 k-points the main method (PBEsol, or RPBE in Fe, Co and Ni) missed 63 measured volumes of solutes and vacancies in elemental metals by just over 25% of their mean size on average, with every clear sign right, which narrowly fails a mark that was set beforehand. It was worst in iron and for both vacancies that were checked, whose contractions came out about twice the measured ones. No compound was checked. The series' departures from straight lines depend on the k-mesh, and are unsure.", "definitions": "Strain and stress are positive in tension. The conventional cell's a lies along x and its b in the plane of x and y, and tensors are listed as xx, yy, zz, yz, xz and xy. The elastic dipole is minus the formation energy's slope in the strain, with the atoms' chemical potentials fixed. The relaxation volume is that energy's slope in the pressure, where 1 Å³ is 6.24 meV/GPa. It's the crystal's change of volume at a fixed number of sites. An atom's listed neighbours are only its nearest, and may leave out bonds that are over about a tenth longer. Under biaxial strain the crystal is a film on the named plane with a free face, and under uniaxial stress a bar along the named direction with free sides, both by linear elasticity.", "notes": [], "host_crystal": {"space_group": "Im-3m", "a_b_c_Å": {"PBEsol": [3.154, 3.154, 3.154], "r²SCAN": [3.169, 3.169, 3.169], "RPBE": [3.197, 3.197, 3.197]}, "volume_per_atom_Å3": {"PBEsol": 15.69, "r²SCAN": 15.91, "RPBE": 16.34}, "bulk_modulus_GPa": {"PBEsol": 322, "r²SCAN": 319, "RPBE": 293}, "elastic_constants_in_PBEsol_GPa": {"C11": 549, "C12": 209, "C44": 149}}, "structure_in_PBEsol": {"point_group_within_0.04_Å": "m-3m", "in_words": "One Ti has 8 W at 2.73 Å, and lies on a site of W, which in the perfect crystal has 8 neighbours at a mean 2.73 Å.", "nearest_atoms_Å": ["Ti 0.00 0.00 0.00", "W 1.58 1.58 -1.58", "W -1.58 -1.58 1.58", "W -1.58 -1.58 -1.58", "W -1.58 1.58 -1.58", "W 1.58 1.58 1.58", "W 1.58 -1.58 -1.58", "W 1.58 -1.58 1.58", "W -1.58 1.58 1.58"]}, "Bader_charges_and_volumes_in_PBEsol": "Ti +1.11 e and 9.7 Å³", "elastic_dipole_eV": {"PBEsol": [-1.3, -1.3, -1.3, 0.0, 0.0, 0.0], "r²SCAN": [-1.1, -1.1, -1.1, 0.0, 0.0, 0.0], "RPBE": [-0.8, -0.8, -0.8, 0.0, 0.0, 0.0]}, "relaxation_volume_Å3": {"PBEsol": -0.7, "r²SCAN": -0.5, "RPBE": -0.4}, "slopes_of_the_formation_energy": {"meV_per_%_of_biaxial_strain": {"(1 1 0)": {"PBEsol": 16, "r²SCAN": 13, "RPBE": 10}}, "meV_per_%_of_strain_under_uniaxial_stress": {"[1 0 0]": {"PBEsol": 6, "r²SCAN": 5, "RPBE": 4}}}, "agreement_of_the_methods": "Each of the defect's volumes and slopes has 3 methods. Of the 1 that aren't close to zero, they agree on every sign, and their range is a median 40% of the largest size.", "series_in_PBEsol": {"hydrostatic_pressure": {"volume_change_%": [-1.5, 0.0, 1.5], "pressure_GPa": [5.0, 0.0, -4.67], "defect": {"change_in_formation_energy_meV": [-24, 0, 17], "mean_distance_from_Ti_to_its_8_nearest_W_Å": [2.72, 2.735, 2.751]}}, "biaxial_strain_on_(1 1 0)": {"strain_%": [-2.0, -1.0, 0.0, 1.0, 2.0], "stress_GPa": [-12.59, -5.97, 0.0, 5.35, 10.14], "volume_change_per_unit_strain": 1.17, "defect": {"change_in_formation_energy_meV": [-56, -23, 0, 8, 7], "mean_distance_from_Ti_to_its_8_nearest_W_Å": [2.711, 2.723, 2.735, 2.747, 2.76]}}, "uniaxial_stress_along_[1 0 0]": {"strain_%": [-1.0, 0.0, 1.0], "stress_GPa": [-4.45, 0.0, 4.21], "volume_change_per_unit_strain": 0.45, "defect": {"change_in_formation_energy_meV": [-8, 0, 5], "mean_distance_from_Ti_to_its_8_nearest_W_Å": [2.731, 2.735, 2.74]}}}, "run_times": ["PBEsol relaxation, in the DFT code (128 atoms): 81 s on 32 vCPUs (AMD EPYC).", "PBEsol relaxation and search for lower states of the perfect supercell, in the DFT code (128 atoms): 66 s on 32 vCPUs (AMD EPYC).", "PBEsol relaxation and search for lower states, in the DFT code (128 atoms): 252 s on 32 vCPUs (AMD EPYC).", "PBEsol relaxations and searches for lower states under strain of the perfect supercell, in the DFT code, 3 runs (128 atoms): 230 to 774 s each on 32 vCPUs (AMD EPYC).", "PBEsol relaxations and searches for lower states under strain, in the DFT code, 3 runs (128 atoms): 976 to 2,580 s each on 32 vCPUs (AMD EPYC).", "r²SCAN relaxation and search for lower states of the perfect supercell, in the DFT code (128 atoms): 96 s on 32 vCPUs (AMD EPYC).", "r²SCAN relaxation and search for lower states, in the DFT code (128 atoms): 637 s on 32 vCPUs (AMD EPYC).", "RPBE relaxation and search for lower states of the perfect supercell, in the DFT code (128 atoms): 68 s on 32 vCPUs (AMD EPYC).", "RPBE relaxation and search for lower states, in the DFT code (128 atoms): 382 s on 32 vCPUs (AMD EPYC)."]}